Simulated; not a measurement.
{"guest": "F", "face": "Pd(111)", "about": "F on the face and between the atoms under it. That bears on whether it gathers at the face of a growing film of Pd, or is buried in it.", "coverage": "6 F atoms in the cell, or 10.1 on each nm². One goes under the face while the others stay on their sites.", "method": "Plane-wave PAW DFT in VASP 6.6.1, with its usual datasets at 450 eV. rev-vdW-DF2 made the structures, from the proposals of the learned potential PET-MAD. RPBE, BEEF-vdW and r²SCAN+rVV10 are single points on those, with all lengths scaled to each one's own lattice. The face is an ideal one, in a small cell with no other defect, and energies are electronic unless they say otherwise. The slab is Pd54, 11.3 Å thick with its lowest 18 atoms held, in a cell of 0.60 nm² by 24.8 Å. Its k-mesh is 3×3 for structures and 4×4 shifted for energies, which are extrapolated from a Gaussian smearing of 0.2 eV, and have a dipole correction. The slab's runs have no spin, and each state was tested for a magnet from one start in rev-vdW-DF2. Against rev-vdW-DF2's, lengths are +1.8% in RPBE, +1.8% in BEEF-vdW, -0.3% in r²SCAN+rVV10. A depth is measured from the surface that a ball of radius 4 Å traces as it rolls over the film's nuclei. An atom is on the face where that is negative, shallow down to 2.15 Å, and deep from there to 4.3 Å.", "search": "PET-MAD relaxed 64 layers on the lone atom's sites, and DFT 4 of them. The layer is the lowest whose atoms all stay apart and on the face. The atom that goes under is PET-MAD's most weakly bound, among those whose removal moves no other by over 0.9 Å, if there are any. PET-MAD relaxed 426 starts of that atom, on the face and under it, and found 31 minima that leave the other atoms on their sites. DFT relaxed the lowest few of each zone. A zone's state is the lowest that ended there. Any structure in which whole planes of the film had slid was set aside, even if lower, since these values are for the unfaulted film. PET-MAD then tried 96 bands between near minima, and 48 pushes of the atom. A top is the highest saddle that DFT converged on the lowest route that was found between two states, and was followed down on both sides. A route may begin at any site on the face whose depth is less than −0.8 Å, since moves along the face are taken to be easier. A lower state or route may exist, and a hop this near the face needn't have the bulk's barrier. Last, as a test, each buried state with a film atom over 0.6 Å off its clean site was shaken at random, by about 0.08 Å an atom, and relaxed again. One such shake can miss an unstable state.", "known_errors": ["Our check against measurements, mostly quoted ones, had only lone atoms in pure metals, with no halogen and only two on a lattice site. It added the interstitials' zero-point energies. For the deepest H's energy against the enthalpy of solution in the bulk, in 14 cases (H), rev-vdW-DF2 was off by a mean 0.11 eV (24% of their mean size), and by 21% in the changes between them, which met our mark. The first figure is 42% in RPBE, 52% in BEEF-vdW and 23% in r²SCAN+rVV10. For the face's state against the deepest, beside the enthalpy of segregation, in 15 cases (C, S, Si and H), rev-vdW-DF2 was off by a mean 0.29 eV (23% of their mean size), and by 56% in the changes between them, which missed our mark. The first figure is 25% in RPBE, 25% in BEEF-vdW and 30% in r²SCAN+rVV10. Those on a lattice site were off by 0.70 eV (50%) and 0.75 eV (79%), against measurements that we had marked beforehand as weak.", "For the barriers against measured ones, most of which are of diffusion in the bulk and were set beside the inner hop's, in 15 cases (C, H, N and O), rev-vdW-DF2 was off by a mean 0.24 eV (18% of their mean size), and by 34% in the changes between them, which missed our mark. The first figure is 17% in RPBE, 19% in BEEF-vdW and 19% in r²SCAN+rVV10.", "In random samples, the differences between a case's states and tops moved by a mean 0.01 eV (1% of their mean size) and at most 0.10 eV, in 174 cases, with two more k-points each way in rev-vdW-DF2. Lone atoms' formation energies then moved by a mean 0.01 eV (1% of their mean size) and at most 0.14 eV, in 171 cases. The Bader charges' grid wasn't tested.", "Our DFT code, a second code with its own datasets, differed on the energies between states and tops by a mean 0.02 eV (1% of their mean size) and at most 0.14 eV, in 122 cases, and in r²SCAN+rVV10 by a mean 0.02 eV (1% of their mean size) and at most 0.15 eV, in 122 cases. It didn't repeat the formation energies.", "On lattice sites, a larger slab moved those differences in rev-vdW-DF2 by a mean 0.11 eV (13% of their mean size) and at most 0.53 eV, in 18 cases, and the formation energies by a mean 0.09 eV (5% of their mean size) and at most 0.59 eV, in 20 cases.", "Between the atoms, a larger slab moved those differences in rev-vdW-DF2 by a mean 0.08 eV (4% of their mean size) and at most 0.37 eV, in 9 cases, and the formation energies by a mean 0.05 eV (4% of their mean size) and at most 0.20 eV, in 9 cases.", "With three times the starts, on the same potential, 1 of 119 states and 1 of 15 tops were new or over 0.05 eV lower."], "states": {"on the face": {"mean_formation_energy_eV": {"from": "HF less ½ H2, in the gas", "rev-vdW-DF2": 0.76, "RPBE": 1.06, "BEEF-vdW": 0.84, "r²SCAN+rVV10": 0.63, "range": "0.43 eV, 52% of their mean size", "signs": "agree"}, "in_rev-vdW-DF2": {"depth_Å": -1.86, "height_over_the_clean_face's_outermost_atoms_Å": 1.6, "nearest_neighbours_Å": {"Pd": [2.13, 2.13, 2.6]}, "nearest_other_guest_Å": 2.76, "bader_charge_e": -0.52, "largest_move_of_a_film_atom_Å": 0.11, "strain_energy_of_the_film_without_its_guests_on_the_structures_mesh_eV": 0.24, "wavenumbers_cm-1": "52 209 341", "it_and_its_neighbours_Å": "F 0.00 0.00 1.60; Pd 0.30 -1.42 0.04; Pd -1.08 0.97 0.04; Pd 1.71 0.99 -0.09; F -3.56 -2.08 1.51; F 1.97 2.71 1.51; F 1.38 -2.39 1.60; F -1.39 2.39 1.60; F 3.35 0.32 1.51"}}, "shallow": {"energy_over_that_on_the_face_eV": {"rev-vdW-DF2": 0.48, "RPBE": 0.39, "BEEF-vdW": 0.23, "r²SCAN+rVV10": 0.32, "range": "0.25 eV, 70% of their mean size", "signs": "agree"}, "in_rev-vdW-DF2": {"depth_Å": 0.65, "height_over_the_clean_face's_outermost_atoms_Å": -0.41, "nearest_neighbours_Å": {"Pd": [1.99, 2.29, 2.33]}, "nearest_other_guest_Å": 2.48, "bader_charge_e": -0.62, "largest_move_of_a_film_atom_Å": 1.36, "strain_energy_of_the_film_without_its_guests_on_the_structures_mesh_eV": 1.98, "wavenumbers_cm-1": "174 237 424", "it_and_its_neighbours_Å": "F 0.00 0.00 -0.41; Pd -0.73 -0.87 1.23; Pd 1.11 0.36 -2.38; Pd 1.07 2.03 0.01; F -0.35 1.49 1.54; F 1.41 -0.72 1.70; F -3.58 0.92 1.65; F -1.60 -2.29 2.34; F 2.42 -3.26 1.52"}}, "deep": {"energy_over_that_on_the_face_eV": {"rev-vdW-DF2": 2.39, "RPBE": 2.1, "BEEF-vdW": 1.94, "r²SCAN+rVV10": 2.24, "range": "0.45 eV, 21% of their mean size", "signs": "agree"}, "in_rev-vdW-DF2": {"depth_Å": 3.1, "height_over_the_clean_face's_outermost_atoms_Å": -3.02, "nearest_neighbours_Å": {"Pd": [2.03, 2.04, 2.29, 2.29]}, "nearest_other_guest_Å": 5.63, "bader_charge_e": -0.64, "largest_move_of_a_film_atom_Å": 0.91, "strain_energy_of_the_film_without_its_guests_on_the_structures_mesh_eV": 2.55, "wavenumbers_cm-1": "157 175 514", "it_and_its_neighbours_Å": "F 0.00 0.00 -3.02; Pd -1.11 -0.65 -1.45; Pd 0.76 0.43 -4.86; Pd 0.54 1.97 -1.98; Pd 1.98 -0.53 -1.98; F -3.81 -2.22 1.79; F 2.26 2.84 1.70; F 1.41 -2.25 1.95; F -1.26 2.34 1.95; F 3.60 0.51 1.69"}}}, "barriers": {"rates": "By transition-state theory for one atom, at kT/h over the highest in free energy of the top and the two states, with no tunnelling or count of equivalent paths. Only that atom vibrates, harmonically and as in rev-vdW-DF2, with modes under 50 cm⁻¹ raised to that. At a top it has the two modes across its own motion.", "°C": [200, 300, 400], "from the face to the shallow state": {"route": "PET-MAD's route has 4 saddles, of which DFT tried the highest 4. DFT tried the tops of 2 routes.", "inward": {"no_single_barrier_or_rate": "In rev-vdW-DF2 on the structures' mesh, the route passes a minimum 0.19 eV under this state, at a depth of 1.3 Å, from which it has to climb 0.83 eV. That minimum would hold the atom, and the top's height wouldn't give the time that this way takes.", "top_over_this_state_eV": {"rev-vdW-DF2": 0.54, "RPBE": 0.46, "BEEF-vdW": 0.25, "r²SCAN+rVV10": 0.41, "range": "0.29 eV, 70% of their mean size"}}, "outward": {"no_single_barrier_or_rate": "In rev-vdW-DF2 on the structures' mesh, the route passes a minimum 0.76 eV under this state, at a depth of 1.3 Å, from which it has to climb 0.72 eV. That minimum would hold the atom, and the top's height wouldn't give the time that this way takes.", "top_over_this_state_eV": {"rev-vdW-DF2": 0.06, "RPBE": 0.07, "BEEF-vdW": 0.02, "r²SCAN+rVV10": 0.09, "range": "0.07 eV, of values near zero"}}, "top_in_rev-vdW-DF2": {"depth_Å": 0.81, "height_over_the_clean_face's_outermost_atoms_Å": -0.48, "nearest_neighbours_Å": {"Pd": [2.17, 2.23, 2.45, 2.54, 2.55, 2.61], "F": [2.5]}, "nearest_other_guest_Å": 2.5, "bader_charge_e": -0.63, "largest_move_of_a_film_atom_Å": 1.54, "strain_energy_of_the_film_without_its_guests_on_the_structures_mesh_eV": 2.09, "wavenumbers_cm-1": "160 255", "it_and_its_neighbours_Å": "F 0.00 0.00 -0.48; Pd -0.95 -0.38 1.43; Pd 0.99 0.68 -2.36; Pd 2.40 -0.15 0.00; F 1.09 -0.98 1.54; Pd -0.43 -1.75 -2.27; Pd 1.01 2.30 -0.03; Pd -1.83 0.66 -2.22; F -1.60 3.80 1.48; F -2.84 -0.17 2.20; F -0.86 -3.67 1.66; F 0.00 1.58 1.68"}, "minima_on_its_two_sides_in_rev-vdW-DF2": {"outer": {"is": "with one of the film's atoms moved by over 1.5 Å", "depth_Å": 1.0, "eV_against_the_top_on_the_structures_mesh": -0.12}, "inner": {"is": "shallow", "depth_Å": 0.64, "eV_against_the_top_on_the_structures_mesh": -0.07}}}, "from the shallow state to the deep state": "Unknown, which doesn't show that it's high. The search with the potential found no route."}, "doubts": ["Some of these results are doubtful; see the notes after them."], "notes_on_the_results": {"doubts": ["The state on the face isn't the lowest that was found. A structure with one of the film's atoms moved by over 1.5 Å lies 0.75 eV lower, in rev-vdW-DF2 on the structures' mesh, and such structures weren't sought for themselves.", "The shallow state has one of the film's atoms 1.4 Å off its site, so its energy includes that rearrangement.", "The shallow state isn't the lowest that was found. A structure with one of the film's atoms moved by over 1.5 Å lies 0.76 eV lower, in rev-vdW-DF2 on the structures' mesh, and such structures weren't sought for themselves.", "The deep state isn't the lowest that was found. A structure with one of the film's atoms moved by over 1.5 Å lies 1.16 eV lower, in rev-vdW-DF2 on the structures' mesh, and such structures weren't sought for themselves.", "The top before the shallow state is mainly a motion of other atoms than the one that goes in, so its prefactors are rough."]}, "run_times": ["rev-vdW-DF2 single points on a crystal at several volumes in VASP (1 atoms): 374 s on 16 vCPUs (AMD EPYC).", "RPBE single points on a crystal at several volumes in VASP (1 atoms): 25 s on 16 vCPUs (AMD EPYC).", "BEEF-vdW single points on a crystal at several volumes in VASP (1 atoms): 225 s on 16 vCPUs (Intel Xeon).", "r²SCAN+rVV10 single points on a crystal at several volumes in VASP (1 atoms): 84 s on 16 vCPUs (AMD EPYC).", "a search with the learned potential PET-MAD, 8 runs (54 to 60 atoms): 24 to 7,929 s each on 16 vCPUs (AMD EPYC, Intel Xeon).", "rev-vdW-DF2 relaxation of a slab in VASP, with the learned potential PET-MAD choosing the steps, 22 runs (54 to 60 atoms): 497 to 4,130 s each on 16 vCPUs (AMD EPYC, Intel Xeon).", "rev-vdW-DF2 single point on a slab in VASP, with Bader's charges by critic2, 8 runs (54 to 60 atoms): 625 to 1,140 s each on 16 vCPUs (AMD EPYC, Intel Xeon).", "RPBE, BEEF-vdW and r²SCAN+rVV10 single points on a slab in VASP, 5 runs (54 to 60 atoms): 1,892 to 4,743 s each on 16 vCPUs (AMD EPYC, Intel Xeon).", "rev-vdW-DF2 test for spin in VASP (54 atoms): 1,573 s on 16 vCPUs (AMD EPYC).", "rev-vdW-DF2 test for spin, force constants of a guest, and single point without it in VASP, 4 runs (60 atoms): 2,869 to 3,973 s each on 16 vCPUs (AMD EPYC, Intel Xeon).", "rev-vdW-DF2 search for a saddle in VASP, with the learned potential PET-MAD choosing the steps, 5 runs (60 atoms): 1,647 to 3,191 s each on 16 vCPUs (AMD EPYC, Intel Xeon).", "rev-vdW-DF2 relaxations from a saddle's two sides in VASP, with the learned potential PET-MAD choosing the steps (60 atoms): 1,792 s on 16 vCPUs (AMD EPYC).", "rev-vdW-DF2 relaxation of a molecule, and its single points in four functionals, in VASP, 2 runs (2 atoms): 132 to 278 s each on 16 vCPUs (AMD EPYC, Intel Xeon)."]}